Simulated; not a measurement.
{"formula": "MnFe2Rh", "space_group": "I-4m2", "property": "orbital make-up of the electronic states", "method": {"name": "r²SCAN, with Löwdin's projections of the states", "program": "our DFT code", "known_error": "In our tests on 61 crystals, our DFT code and VASP agreed within 0.05 eV on a centre and 1 point on a share nine times in ten, but another choice of orbitals often changes a share by 10 to 60% of itself, and typically moves a centre by 0.1 eV, or by 0.3 for an early metal's d and 0.7 for a metal's p."}, "notes": ["Our DFT code projects the states on free atoms' orbitals, made orthogonal by Löwdin's method, and our own script averages over energy, so counts and shares are approximate.", "A shell's centre is the mean energy of the middle 80% of its filled states, over all its element's atoms, and its marks are the means around their 10% and 90% points. Its count includes its share of the bonds, so a formally empty shell has one too.", "Energies are from the Fermi level, and states are counted down to −12 eV. A shell may have gaps between its marks, so its centre is a mean and needn't be a level. Weight in a distant band can pull a mark far out, and the centre too.", "Densities of states are of both spins, and are converged to about 5%, except beside narrow peaks and in dips. Those at the Fermi level are averaged over about 0.1 eV, so beside a steep edge they take in its tail.", "The rest of the states lies in shells that aren't named, such as most elements' outer s, or in no orbital, as between the atoms. Most metals' empty p shells aren't projected on, so their neighbours' counts and shares take in part of that weight.", "The remaining notes are on the crystal's structure and ground state.", "r²SCAN puts the magnetic metals Cr, Fe and Co too low in energy beside many of their compounds, so one that has been made can seem unstable, most of all where that element is among its competing phases.", "r²SCAN can give a metal moments that are too large, or that the real one lacks, and can choose the wrong order."], "structure": {"cell": {"a": 3.78, "c": 7.237}, "sites": [["Mn", "2a", 0, 0, 0], ["Fe", "2b", 0, 0, 0.5], ["Fe", "2c", 0, 0.5, 0.25], ["Rh", "2d", 0, 0.5, 0.75]], "relaxed_in": "r²SCAN", "starting_structure": "a calculated one from the Alexandria database"}, "values": {"filled_shells": {"Mn 3d": {"electrons_per_atom": 5.5, "centre_eV": -3.37, "lower_mark_eV": -4.9, "upper_mark_eV": -1.2}, "Fe 3d": {"electrons_per_atom": 6.7, "centre_eV": -2.96, "lower_mark_eV": -4.9, "upper_mark_eV": -0.7}, "Rh 4d": {"electrons_per_atom": 8.4, "centre_eV": -3.11, "lower_mark_eV": -5.1, "upper_mark_eV": -1.3}}, "states_at_the_fermi_level_per_eV_per_atom": 0.93, "mean_states_per_eV_per_atom_in_ranges_from_the_fermi_level": {"−1.5 to 0 eV": 0.97, "−0.3 to 0 eV": 0.96, "0 to 0.3 eV": 0.84, "0 to 1.5 eV": 0.89}, "shares_at_the_fermi_level_percent": {"Fe 3d": 64, "Mn 3d": 13, "Rh 4d": 10, "the rest": 13}, "states_at_the_fermi_level_per_eV_per_atom_of_its_element": {"Mn 3d": 0.5, "Fe 3d": 1.19, "Rh 4d": 0.39}}, "ground_state": {"method": "r²SCAN", "program": "our DFT code", "energy_above_hull_meV_per_atom": 157, "magnetic_order": "ferrimagnetic"}, "notes_on_the_results": {"notes": ["Within 1.5 eV of the Fermi level the density of states, per eV and atom and averaged over about 0.1 eV, is highest (1.55) at +1.15 eV. Within 1.5 eV of the Fermi level it is lowest (0.50) at −0.45 eV."]}, "run_times": {"this_property": ["Our DFT code, r²SCAN single point with density of states (4 atoms, 11×11×11 k-mesh, 20×20×20 k-mesh for the density of states, spin-polarised): 20 s on 16 vCPUs (AMD EPYC)."]}}